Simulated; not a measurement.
{"formula": "Gd4U2O11", "space_group": "C2", "property": "magnetic ground state among collinear orders", "method": {"name": "r²SCAN+U (U = 1 eV on uranium)", "program": "dft", "known_error": "On oxides and halides of Ce and uranium we have tested it on only two measured magnets, which are too few to give its error."}, "notes": ["The moments are spins alone, and a site's is that within a sphere whose radius is about 0.4 of its atom's shortest bond.", "A label such as Gd1 counts that element's sites, in the structure's order.", "The values with spin–orbit coupling rest on a further run, with no atom moved and the spins started along c. All the others leave it out. A small change in an actinide's spin doesn't show that the coupling matters little.", "The moments on uranium are the spins alone, without the orbital moment, which opposes the spin and is usually as large or larger. The real moments on uranium, and their order, may be quite different, or they may vanish.", "In our tests on UO₂, CeO₂ and CeF₃, the gap in r²SCAN+U was about 1 to 3 eV too narrow (against the measured gaps in Chen and Kaltsoyannis, J. Phys. Chem. C 126, 11426, 2022; Lukens et al., Chemical Science, 2023; and Itoh et al., Journal of Luminescence, 2009).", "With spin–orbit coupling a gap in r²SCAN+U is usually too narrow, so it needn't be nearer the real one than the gap without."], "caution": "Some of these results are doubtful; see the notes after them.", "values": {"magnetic_order": "ferrimagnetic", "kind_of_order_is_decided_in_this_method": false, "net_moment_μB_per_formula_unit": 2.0, "magnetisation_T": 0.097, "site_moments_μB": {"Gd1": -6.84, "Gd2": 6.85, "U": 0.9, "O4": -0.03, "O6": -0.04, "O7": -0.03}, "with_spin_orbit": {"sizes_of_spin_moments_μB": {"Gd": 6.82, "U": 0.82}, "net_spin_moment_μB_per_formula_unit": 1.84}, "without_it_on_the_same_k_points": {"sizes_of_spin_moments_μB": {"Gd": 6.85, "U": 0.9}, "net_spin_moment_μB_per_formula_unit": 2.0}, "list_of_orders": [{"order": "spins opposed in none of the U–U pairs at 3.73 Å, all at 6.70 Å, none of the Gd1–Gd1 pairs at 3.60 Å, all of the Gd2–Gd2 pairs at 3.66 Å and none of the Gd1–Gd2 pairs at 3.72 Å", "energy_meV_per_magnetic_atom": -1.9}, {"order": "the ground state's order (spins opposed in none of the U–U pairs at 3.73 Å, none at 6.70 Å, none of the Gd1–Gd1 pairs at 3.60 Å, none of the Gd2–Gd2 pairs at 3.66 Å and all of the Gd1–Gd2 pairs at 3.72 Å)", "energy_meV_per_magnetic_atom": -1.9}, {"order": "spins opposed in none of the U–U pairs at 3.73 Å, none at 6.70 Å, all of the Gd1–Gd1 pairs at 3.60 Å, all of the Gd2–Gd2 pairs at 3.66 Å and none of the Gd1–Gd2 pairs at 3.72 Å", "energy_meV_per_magnetic_atom": -1.8}, {"order": "spins opposed in all of the U–U pairs at 3.73 Å, all at 6.70 Å, all of the Gd1–Gd1 pairs at 3.60 Å, all of the Gd2–Gd2 pairs at 3.66 Å and all of the Gd1–Gd2 pairs at 3.72 Å", "energy_meV_per_magnetic_atom": -1.5}, {"order": "Gd opposed to U", "energy_meV_per_magnetic_atom": -0.4}, {"order": "parallel spins", "energy_meV_per_magnetic_atom": 0}]}, "structure": {"cell": {"a": 12.389, "b": 5.431, "c": 7.476, "beta": 107.76}, "sites": [["Gd", "4c", 0.003, 0, 0.242], ["Gd", "4c", 0.1788, 0.4498, 0.5842], ["U", "4c", 0.1578, 0.4948, 0.0708], ["O", "2a", 0, 0.2671, 0], ["O", "2a", 0, 0.7435, 0], ["O", "2b", 0, 0.2298, 0.5], ["O", "4c", 0.1364, 0.6876, 0.8108], ["O", "4c", 0.1552, 0.7327, 0.3435], ["O", "4c", 0.173, 0.2457, 0.3005], ["O", "4c", 0.1843, 0.2037, 0.8626]], "relaxed_in": "r²SCAN+U (U = 1 eV on uranium)", "starting_structure": "a guess, made by putting other elements into another crystal's structure, and relaxing or resizing it with learned potentials"}, "ground_state": {"method": "r²SCAN+U", "program": "dft", "energy_above_hull_meV_per_atom": 50}, "notes_on_the_results": {"notes": ["By their coarse meshes of k-points, the list's energies can be several meV off.", "The magnetic order is undecided, since the lowest states are too close to rank with confidence. One of them has opposed spins and no net moment, and the values are for another. Gd spins are parallel out to 3.66 Å, and opposed in all of the Gd1–Gd2 pairs at 3.72 Å and in all at 3.77 Å.", "No state is clearly lower than this one, of those found from 42 collinear starts. The list's distances and energies, per Gd or U atom, are from rougher runs with fewer k-points, on the structure relaxed from parallel spins. With the full k-points, and relaxed only where that promised a gain, this state lies 1.8 meV per Gd or U atom below parallel spins. Relaxing this order promised next to no gain, so its structure is the one to which the parallel start relaxed. In the rougher runs, an opposed order at −0.3 meV per Gd or U atom has a gap in r²SCAN+U that is 0.18 eV wider than parallel spins'. The list leaves out further states, from −1.5 up.", "The electrons with a U may settle in several states, and this is the lowest that a search found in this cell."]}}